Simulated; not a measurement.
{"formula": "RbGeB3O7", "space_group": "Pna2_1", "property": "infrared spectrum", "method": {"name": "r²SCAN, from the harmonic vibrations at Γ and the Born charges", "program": "dft", "known_error": "In our tests of r²SCAN on 200 measured infrared and Raman lines of 41 crystals, half of the frequencies were within 1.6% and nine in ten within 7%, soft ones worst, but no intensity was compared with a measurement."}, "notes": ["By symmetry, the optical modes are 36A2, seen in Raman spectra alone; and 35A1 + 35B1 + 35B2, seen in both Raman and infrared spectra.", "Only a few kinds of bond are examined in naming a mode's motion, so it may also stretch others.", "The lines are at their harmonic, transverse frequencies. Stability away from Γ wasn't calculated. Intensities are areas, averaged over directions and for a mole of the formula as it's written. A relative one has the largest as 100, and is null where symmetry forbids the line. Brackets give the direction of the field that is absorbed. Only the main shares of the kinetic energy are given.", "The remaining notes are on the crystal's structure and ground state.", "The gap in r²SCAN is typically 20 to 30% too narrow, by our tests."], "structure": {"cell": {"a": 9.402, "b": 9.477, "c": 6.974}, "sites": [["Rb", "4a", 0.0166, 0.1729, 0], ["Ge", "4a", 0.241, 0.6007, 0.0175], ["B", "4a", 0.026, 0.2756, 0.5524], ["B", "4a", 0.1506, 0.4254, 0.3113], ["B", "4a", 0.1763, 0.4829, 0.6427], ["O", "4a", 0.0616, 0.3187, 0.3554], ["O", "4a", 0.0861, 0.1353, 0.5916], ["O", "4a", 0.0846, 0.3799, 0.6922], ["O", "4a", 0.1273, 0.7374, 0.0771], ["O", "4a", 0.1916, 0.4385, 0.1229], ["O", "4a", 0.2037, 0.5151, 0.4503], ["O", "4a", 0.2511, 0.0669, 0.2691]], "relaxed_in": "r²SCAN", "starting_structure": "a measured one from the Crystallography Open Database"}, "values": {"infrared_active_lines": 105, "strongest_line_cm-1": 1222, "its_intensity_km_per_mol": 2329, "total_intensity_km_per_mol": 9005, "highest_polar_longitudinal_frequency_cm-1": 1525, "lines": [{"frequency_cm-1": 42, "symmetry": "B2 (∥ b)", "relative_intensity": 0, "raman_active": true, "kinetic_energy": "O 39%, Rb 37%, Ge 15%"}, {"frequency_cm-1": 51, "symmetry": "A1 (∥ c)", "relative_intensity": 0, "raman_active": true, "kinetic_energy": "Rb 97%"}, {"frequency_cm-1": 59, "symmetry": "B2 (∥ b)", "relative_intensity": 0, "raman_active": true, "kinetic_energy": "Rb 83%"}, {"frequency_cm-1": 60, "symmetry": "A2", "relative_intensity": null, "raman_active": true, "kinetic_energy": "Rb 96%"}, {"frequency_cm-1": 60, "symmetry": "B1 (∥ a)", "relative_intensity": 0, "raman_active": true, "kinetic_energy": "Rb 87%"}, {"frequency_cm-1": 66, "symmetry": "A1 (∥ c)", "relative_intensity": 0, "raman_active": true, "kinetic_energy": "Rb 57%, O 21%, Ge 19%"}, {"frequency_cm-1": 68, "symmetry": "A2", "relative_intensity": null, "raman_active": true, "kinetic_energy": "O 36%, Rb 33%, Ge 22%"}, {"frequency_cm-1": 71, "symmetry": "B1 (∥ a)", "relative_intensity": 0, "raman_active": true, "kinetic_energy": "Rb 80%"}, {"frequency_cm-1": 73, "symmetry": "A2", "relative_intensity": null, "raman_active": true, "kinetic_energy": "Rb 96%"}, {"frequency_cm-1": 75, "symmetry": "A1 (∥ c)", "relative_intensity": 0, "raman_active": true, "kinetic_energy": "Rb 41%, O 34%, Ge 21%"}, {"frequency_cm-1": 81, "symmetry": "B2 (∥ b)", "relative_intensity": 0, "raman_active": true, "kinetic_energy": "Rb 82%"}, {"frequency_cm-1": 88, "symmetry": "B1 (∥ a)", "relative_intensity": 0, "raman_active": true, "kinetic_energy": "Rb 96%"}, {"frequency_cm-1": 89, "symmetry": "A2", "relative_intensity": null, "raman_active": true, "kinetic_energy": "Rb 65%, O 19%"}, {"frequency_cm-1": 95, "symmetry": "B1 (∥ a)", "relative_intensity": 0, "raman_active": true, "kinetic_energy": "O 60%, Ge 23%"}, {"frequency_cm-1": 101, "symmetry": "A1 (∥ c)", "relative_intensity": 1, "raman_active": true, "kinetic_energy": "Rb 69%, O 15%"}, {"frequency_cm-1": 110, "symmetry": "B2 (∥ b)", "relative_intensity": 0, "raman_active": true, "kinetic_energy": "Rb 58%, O 23%"}, {"frequency_cm-1": 115, "symmetry": "A2", "relative_intensity": null, "raman_active": true, "kinetic_energy": "O 75%"}, {"frequency_cm-1": 116, "symmetry": "B1 (∥ a)", "relative_intensity": 0, "raman_active": true, "kinetic_energy": "O 81%", "motion": "turns B₃O₇ groups"}, {"frequency_cm-1": 118, "symmetry": "A1 (∥ c)", "relative_intensity": 0, "raman_active": true, "kinetic_energy": "O 75%, B 18%"}, {"frequency_cm-1": 122, "symmetry": "B2 (∥ b)", "relative_intensity": 0, "raman_active": true, "kinetic_energy": "O 80%", "motion": "turns B₃O₇ groups"}, {"frequency_cm-1": 129, "symmetry": "B2 (∥ b)", "relative_intensity": 0, "raman_active": true, "kinetic_energy": "O 68%, B 18%"}, {"frequency_cm-1": 129, "symmetry": "A1 (∥ c)", "relative_intensity": 0, "raman_active": true, "kinetic_energy": "O 64%, B 19%", "motion": "shifts B₃O₇ groups"}, {"frequency_cm-1": 129, "symmetry": "B1 (∥ a)", "relative_intensity": 0, "raman_active": true, "kinetic_energy": "O 72%"}, {"frequency_cm-1": 134, "symmetry": "A2", "relative_intensity": null, "raman_active": true, "kinetic_energy": "O 75%, B 20%"}, {"frequency_cm-1": 140, "symmetry": "A2", "relative_intensity": null, "raman_active": true, "kinetic_energy": "O 60%, Ge 31%"}, {"frequency_cm-1": 149, "symmetry": "B1 (∥ a)", "relative_intensity": 0, "raman_active": true, "kinetic_energy": "O 56%, Ge 36%"}, {"frequency_cm-1": 155, "symmetry": "A1 (∥ c)", "relative_intensity": 0, "raman_active": true, "kinetic_energy": "O 94%", "motion": "bends B₃O₇ groups"}, {"frequency_cm-1": 170, "symmetry": "A2", "relative_intensity": null, "raman_active": true, "kinetic_energy": "O 76%"}, {"frequency_cm-1": 170, "symmetry": "A2", "relative_intensity": null, "raman_active": true, "kinetic_energy": "O 83%", "motion": "bends B₃O₇ groups"}, {"frequency_cm-1": 174, "symmetry": "B2 (∥ b)", "relative_intensity": 0, "raman_active": true, "kinetic_energy": "O 85%", "motion": "bends B₃O₇ groups"}, {"frequency_cm-1": 174, "symmetry": "A1 (∥ c)", "relative_intensity": 0, "raman_active": true, "kinetic_energy": "O 83%", "motion": "bends B₃O₇ groups"}, {"frequency_cm-1": 185, "symmetry": "B1 (∥ a)", "relative_intensity": 0, "raman_active": true, "kinetic_energy": "O 80%"}, {"frequency_cm-1": 188, "symmetry": "A2", "relative_intensity": null, "raman_active": true, "kinetic_energy": "O 70%, Ge 22%"}, {"frequency_cm-1": 190, "symmetry": "A1 (∥ c)", "relative_intensity": 0, "raman_active": true, "kinetic_energy": "O 87%"}, {"frequency_cm-1": 190, "symmetry": "B2 (∥ b)", "relative_intensity": 0, "raman_active": true, "kinetic_energy": "O 87%", "motion": "bends B₃O₇ groups"}, {"frequency_cm-1": 198, "symmetry": "B1 (∥ a)", "relative_intensity": 0, "raman_active": true, "kinetic_energy": "O 83%"}, {"frequency_cm-1": 201, "symmetry": "B2 (∥ b)", "relative_intensity": 0, "raman_active": true, "kinetic_energy": "O 81%, Ge 15%", "motion": "bends B₃O₇ groups"}, {"frequency_cm-1": 219, "symmetry": "A1 (∥ c)", "relative_intensity": 0, "raman_active": true, "kinetic_energy": "O 55%, Ge 39%"}, {"frequency_cm-1": 219, "symmetry": "B2 (∥ b)", "relative_intensity": 1, "raman_active": true, "kinetic_energy": "O 73%, Ge 18%"}, {"frequency_cm-1": 222, "symmetry": "A2", "relative_intensity": null, "raman_active": true, "kinetic_energy": "O 89%"}, {"frequency_cm-1": 231, "symmetry": "A1 (∥ c)", "relative_intensity": 0, "raman_active": true, "kinetic_energy": "O 71%, Ge 22%"}, {"frequency_cm-1": 232, "symmetry": "B1 (∥ a)", "relative_intensity": 0, "raman_active": true, "kinetic_energy": "O 82%"}, {"frequency_cm-1": 253, "symmetry": "B1 (∥ a)", "relative_intensity": 3, "raman_active": true, "kinetic_energy": "O 70%, Ge 20%"}, {"frequency_cm-1": 275, "symmetry": "B1 (∥ a)", "relative_intensity": 0, "raman_active": true, "kinetic_energy": "O 50%, Ge 44%"}, {"frequency_cm-1": 282, "symmetry": "A2", "relative_intensity": null, "raman_active": true, "kinetic_energy": "O 54%, Ge 40%"}, {"frequency_cm-1": 287, "symmetry": "B2 (∥ b)", "relative_intensity": 0, "raman_active": true, "kinetic_energy": "Ge 52%, O 41%"}, {"frequency_cm-1": 289, "symmetry": "B2 (∥ b)", "relative_intensity": 0, "raman_active": true, "kinetic_energy": "O 50%, Ge 41%"}, {"frequency_cm-1": 300, "symmetry": "A2", "relative_intensity": null, "raman_active": true, "kinetic_energy": "Ge 50%, O 42%"}, {"frequency_cm-1": 301, "symmetry": "A1 (∥ c)", "relative_intensity": 7, "raman_active": true, "kinetic_energy": "O 48%, Ge 42%"}, {"frequency_cm-1": 321, "symmetry": "A2", "relative_intensity": null, "raman_active": true, "kinetic_energy": "O 70%, Ge 24%", "motion": "bends B₃O₇ groups"}, {"frequency_cm-1": 324, "symmetry": "B2 (∥ b)", "relative_intensity": 0, "raman_active": true, "kinetic_energy": "O 68%, Ge 21%"}, {"frequency_cm-1": 324, "symmetry": "A1 (∥ c)", "relative_intensity": 0, "raman_active": true, "kinetic_energy": "O 69%, Ge 21%"}, {"frequency_cm-1": 343, "symmetry": "B1 (∥ a)", "relative_intensity": 0, "raman_active": true, "kinetic_energy": "O 70%, Ge 21%", "motion": "bends B₃O₇ groups"}, {"frequency_cm-1": 381, "symmetry": "B2 (∥ b)", "relative_intensity": 0, "raman_active": true, "kinetic_energy": "O 93%", "motion": "bends B₃O₇ groups"}, {"frequency_cm-1": 384, "symmetry": "A1 (∥ c)", "relative_intensity": 0, "raman_active": true, "kinetic_energy": "O 95%", "motion": "bends B₃O₇ groups"}, {"frequency_cm-1": 388, "symmetry": "B1 (∥ a)", "relative_intensity": 1, "raman_active": true, "kinetic_energy": "O 90%", "motion": "bends B₃O₇ groups"}, {"frequency_cm-1": 400, "symmetry": "A2", "relative_intensity": null, "raman_active": true, "kinetic_energy": "O 94%", "motion": "bends B₃O₇ groups"}, {"frequency_cm-1": 413, "symmetry": "B1 (∥ a)", "relative_intensity": 0, "raman_active": true, "kinetic_energy": "O 92%", "motion": "bends B₃O₇ groups"}, {"frequency_cm-1": 421, "symmetry": "A2", "relative_intensity": null, "raman_active": true, "kinetic_energy": "O 87%", "motion": "bends B₃O₇ groups"}, {"frequency_cm-1": 435, "symmetry": "B2 (∥ b)", "relative_intensity": 0, "raman_active": true, "kinetic_energy": "O 91%", "motion": "bends B₃O₇ groups"}, {"frequency_cm-1": 437, "symmetry": "A1 (∥ c)", "relative_intensity": 0, "raman_active": true, "kinetic_energy": "O 86%", "motion": "bends B₃O₇ groups"}, {"frequency_cm-1": 444, "symmetry": "A1 (∥ c)", "relative_intensity": 2, "raman_active": true, "kinetic_energy": "O 88%", "motion": "bends B₃O₇ groups"}, {"frequency_cm-1": 446, "symmetry": "B1 (∥ a)", "relative_intensity": 0, "raman_active": true, "kinetic_energy": "O 77%, B 15%", "motion": "bends B₃O₇ groups"}, {"frequency_cm-1": 458, "symmetry": "A2", "relative_intensity": null, "raman_active": true, "kinetic_energy": "O 78%, B 19%", "motion": "bends B₃O₇ groups"}, {"frequency_cm-1": 459, "symmetry": "B2 (∥ b)", "relative_intensity": 0, "raman_active": true, "kinetic_energy": "O 75%, B 17%", "motion": "bends B₃O₇ groups"}, {"frequency_cm-1": 474, "symmetry": "B2 (∥ b)", "relative_intensity": 2, "raman_active": true, "kinetic_energy": "O 83%", "motion": "bends B₃O₇ groups"}, {"frequency_cm-1": 477, "symmetry": "A1 (∥ c)", "relative_intensity": 0, "raman_active": true, "kinetic_energy": "O 83%", "motion": "bends B₃O₇ groups"}, {"frequency_cm-1": 479, "symmetry": "A2", "relative_intensity": null, "raman_active": true, "kinetic_energy": "O 86%", "motion": "bends B₃O₇ groups"}, {"frequency_cm-1": 479, "symmetry": "B1 (∥ a)", "relative_intensity": 0, "raman_active": true, "kinetic_energy": "O 80%", "motion": "bends B₃O₇ groups"}, {"frequency_cm-1": 560, "symmetry": "A2", "relative_intensity": null, "raman_active": true, "kinetic_energy": "O 87%", "motion": "bends B₃O₇ groups"}, {"frequency_cm-1": 564, "symmetry": "B2 (∥ b)", "relative_intensity": 0, "raman_active": true, "kinetic_energy": "O 92%", "motion": "bends B₃O₇ groups"}, {"frequency_cm-1": 582, "symmetry": "B1 (∥ a)", "relative_intensity": 0, "raman_active": true, "kinetic_energy": "O 82%, B 15%", "motion": "bends B₃O₇ groups"}, {"frequency_cm-1": 584, "symmetry": "A1 (∥ c)", "relative_intensity": 0, "raman_active": true, "kinetic_energy": "O 86%", "motion": "bends B₃O₇ groups"}, {"frequency_cm-1": 601, "symmetry": "A1 (∥ c)", "relative_intensity": 0, "raman_active": true, "kinetic_energy": "O 69%, B 31%", "motion": "bends B₃O₇ groups"}, {"frequency_cm-1": 606, "symmetry": "B2 (∥ b)", "relative_intensity": 0, "raman_active": true, "kinetic_energy": "O 68%, B 31%", "motion": "bends B₃O₇ groups"}, {"frequency_cm-1": 609, "symmetry": "A2", "relative_intensity": null, "raman_active": true, "kinetic_energy": "O 69%, B 29%", "motion": "bends B₃O₇ groups"}, {"frequency_cm-1": 616, "symmetry": "B1 (∥ a)", "relative_intensity": 0, "raman_active": true, "kinetic_energy": "O 72%, B 26%", "motion": "bends B₃O₇ groups"}, {"frequency_cm-1": 630, "symmetry": "A2", "relative_intensity": null, "raman_active": true, "kinetic_energy": "B 71%, O 26%", "motion": "bends B₃O₇ groups"}, {"frequency_cm-1": 631, "symmetry": "A1 (∥ c)", "relative_intensity": 0, "raman_active": true, "kinetic_energy": "B 72%, O 24%", "motion": "bends B₃O₇ groups"}, {"frequency_cm-1": 645, "symmetry": "B1 (∥ a)", "relative_intensity": 0, "raman_active": true, "kinetic_energy": "B 60%, O 36%", "motion": "bends B₃O₇ groups"}, {"frequency_cm-1": 650, "symmetry": "B2 (∥ b)", "relative_intensity": 0, "raman_active": true, "kinetic_energy": "B 59%, O 35%", "motion": "bends B₃O₇ groups"}, {"frequency_cm-1": 665, "symmetry": "B2 (∥ b)", "relative_intensity": 2, "raman_active": true, "kinetic_energy": "B 57%, O 41%", "motion": "bends B₃O₇ groups"}, {"frequency_cm-1": 674, "symmetry": "B1 (∥ a)", "relative_intensity": 3, "raman_active": true, "kinetic_energy": "B 52%, O 45%", "motion": "bends B₃O₇ groups"}, {"frequency_cm-1": 677, "symmetry": "A2", "relative_intensity": null, "raman_active": true, "kinetic_energy": "O 59%, B 34%", "motion": "bends B₃O₇ groups"}, {"frequency_cm-1": 680, "symmetry": "A1 (∥ c)", "relative_intensity": 1, "raman_active": true, "kinetic_energy": "O 58%, B 33%", "motion": "bends B₃O₇ groups"}, {"frequency_cm-1": 688, "symmetry": "B2 (∥ b)", "relative_intensity": 3, "raman_active": true, "kinetic_energy": "O 58%, B 36%", "motion": "bends B₃O₇ groups"}, {"frequency_cm-1": 693, "symmetry": "B1 (∥ a)", "relative_intensity": 0, "raman_active": true, "kinetic_energy": "O 78%, B 19%", "motion": "bends B₃O₇ groups"}, {"frequency_cm-1": 694, "symmetry": "A1 (∥ c)", "relative_intensity": 2, "raman_active": true, "kinetic_energy": "O 64%, B 31%", "motion": "bends B₃O₇ groups"}, {"frequency_cm-1": 697, "symmetry": "A2", "relative_intensity": null, "raman_active": true, "kinetic_energy": "O 66%, B 27%", "motion": "bends B₃O₇ groups"}, {"frequency_cm-1": 705, "symmetry": "A2", "relative_intensity": null, "raman_active": true, "kinetic_energy": "O 64%, B 33%"}, {"frequency_cm-1": 708, "symmetry": "B1 (∥ a)", "relative_intensity": 7, "raman_active": true, "kinetic_energy": "O 51%, B 46%", "motion": "bends B₃O₇ groups"}, {"frequency_cm-1": 709, "symmetry": "B2 (∥ b)", "relative_intensity": 1, "raman_active": true, "kinetic_energy": "O 67%, B 32%", "motion": "bends B₃O₇ groups"}, {"frequency_cm-1": 716, "symmetry": "A1 (∥ c)", "relative_intensity": 0, "raman_active": true, "kinetic_energy": "O 59%, B 37%", "motion": "bends B₃O₇ groups"}, {"frequency_cm-1": 724, "symmetry": "B2 (∥ b)", "relative_intensity": 3, "raman_active": true, "kinetic_energy": "O 77%", "motion": "stretches Ge–O"}, {"frequency_cm-1": 739, "symmetry": "A2", "relative_intensity": null, "raman_active": true, "kinetic_energy": "O 62%, B 29%", "motion": "bends B₃O₇ groups"}, {"frequency_cm-1": 746, "symmetry": "B1 (∥ a)", "relative_intensity": 8, "raman_active": true, "kinetic_energy": "O 70%, Ge 21%", "motion": "stretches Ge–O"}, {"frequency_cm-1": 747, "symmetry": "A1 (∥ c)", "relative_intensity": 0, "raman_active": true, "kinetic_energy": "O 68%, Ge 21%", "motion": "stretches Ge–O"}, {"frequency_cm-1": 763, "symmetry": "B1 (∥ a)", "relative_intensity": 1, "raman_active": true, "kinetic_energy": "O 91%"}, {"frequency_cm-1": 766, "symmetry": "A2", "relative_intensity": null, "raman_active": true, "kinetic_energy": "O 89%", "motion": "bends B₃O₇ groups"}, {"frequency_cm-1": 769, "symmetry": "B2 (∥ b)", "relative_intensity": 0, "raman_active": true, "kinetic_energy": "O 87%", "motion": "bends B₃O₇ groups"}, {"frequency_cm-1": 773, "symmetry": "A1 (∥ c)", "relative_intensity": 0, "raman_active": true, "kinetic_energy": "O 87%", "motion": "bends B₃O₇ groups"}, {"frequency_cm-1": 845, "symmetry": "A1 (∥ c)", "relative_intensity": 0, "raman_active": true, "kinetic_energy": "O 72%, B 28%", "motion": "bends B₃O₇ groups"}, {"frequency_cm-1": 870, "symmetry": "B2 (∥ b)", "relative_intensity": 24, "raman_active": true, "kinetic_energy": "O 64%, B 30%", "motion": "stretches Ge–O"}, {"frequency_cm-1": 875, "symmetry": "A2", "relative_intensity": null, "raman_active": true, "kinetic_energy": "O 74%, B 19%", "motion": "bends B₃O₇ groups"}, {"frequency_cm-1": 878, "symmetry": "B1 (∥ a)", "relative_intensity": 2, "raman_active": true, "kinetic_energy": "O 72%, B 18%", "motion": "bends B₃O₇ groups"}, {"frequency_cm-1": 895, "symmetry": "A1 (∥ c)", "relative_intensity": 28, "raman_active": true, "kinetic_energy": "B 57%, O 42%", "motion": "stretches B–O"}, {"frequency_cm-1": 898, "symmetry": "A2", "relative_intensity": null, "raman_active": true, "kinetic_energy": "B 58%, O 41%", "motion": "stretches B–O"}, {"frequency_cm-1": 900, "symmetry": "B2 (∥ b)", "relative_intensity": 3, "raman_active": true, "kinetic_energy": "B 55%, O 45%", "motion": "stretches B–O"}, {"frequency_cm-1": 903, "symmetry": "B1 (∥ a)", "relative_intensity": 0, "raman_active": true, "kinetic_energy": "B 54%, O 46%", "motion": "stretches B–O"}, {"frequency_cm-1": 927, "symmetry": "B2 (∥ b)", "relative_intensity": 17, "raman_active": true, "kinetic_energy": "O 76%, B 19%", "motion": "stretches B–O"}, {"frequency_cm-1": 933, "symmetry": "A1 (∥ c)", "relative_intensity": 0, "raman_active": true, "kinetic_energy": "O 75%, B 23%", "motion": "stretches B–O"}, {"frequency_cm-1": 953, "symmetry": "A2", "relative_intensity": null, "raman_active": true, "kinetic_energy": "O 83%", "motion": "stretches B–O symmetrically"}, {"frequency_cm-1": 961, "symmetry": "B1 (∥ a)", "relative_intensity": 3, "raman_active": true, "kinetic_energy": "O 76%, B 24%", "motion": "stretches B–O"}, {"frequency_cm-1": 970, "symmetry": "B1 (∥ a)", "relative_intensity": 30, "raman_active": true, "kinetic_energy": "B 64%, O 36%", "motion": "stretches B–O antisymmetrically"}, {"frequency_cm-1": 977, "symmetry": "A1 (∥ c)", "relative_intensity": 0, "raman_active": true, "kinetic_energy": "B 69%, O 31%", "motion": "stretches B–O antisymmetrically"}, {"frequency_cm-1": 1003, "symmetry": "B2 (∥ b)", "relative_intensity": 10, "raman_active": true, "kinetic_energy": "O 58%, B 42%", "motion": "stretches B–O"}, {"frequency_cm-1": 1025, "symmetry": "B1 (∥ a)", "relative_intensity": 16, "raman_active": true, "kinetic_energy": "B 55%, O 45%", "motion": "stretches B–O"}, {"frequency_cm-1": 1030, "symmetry": "A1 (∥ c)", "relative_intensity": 4, "raman_active": true, "kinetic_energy": "O 54%, B 45%", "motion": "stretches B–O"}, {"frequency_cm-1": 1031, "symmetry": "A2", "relative_intensity": null, "raman_active": true, "kinetic_energy": "B 56%, O 43%", "motion": "stretches B–O"}, {"frequency_cm-1": 1053, "symmetry": "A2", "relative_intensity": null, "raman_active": true, "kinetic_energy": "B 65%, O 35%", "motion": "stretches B–O"}, {"frequency_cm-1": 1071, "symmetry": "B2 (∥ b)", "relative_intensity": 0, "raman_active": true, "kinetic_energy": "O 80%, B 19%", "motion": "stretches B–O antisymmetrically"}, {"frequency_cm-1": 1071, "symmetry": "A1 (∥ c)", "relative_intensity": 0, "raman_active": true, "kinetic_energy": "O 83%, B 16%", "motion": "stretches B–O"}, {"frequency_cm-1": 1072, "symmetry": "A2", "relative_intensity": null, "raman_active": true, "kinetic_energy": "O 82%, B 17%", "motion": "stretches B–O"}, {"frequency_cm-1": 1080, "symmetry": "B1 (∥ a)", "relative_intensity": 0, "raman_active": true, "kinetic_energy": "O 78%, B 21%", "motion": "stretches B–O"}, {"frequency_cm-1": 1099, "symmetry": "B2 (∥ b)", "relative_intensity": 2, "raman_active": true, "kinetic_energy": "B 65%, O 35%", "motion": "stretches B–O"}, {"frequency_cm-1": 1222, "symmetry": "A1 (∥ c)", "relative_intensity": 100, "raman_active": true, "kinetic_energy": "B 62%, O 38%", "motion": "stretches B–O antisymmetrically"}, {"frequency_cm-1": 1230, "symmetry": "A2", "relative_intensity": null, "raman_active": true, "kinetic_energy": "B 62%, O 38%", "motion": "stretches B–O antisymmetrically"}, {"frequency_cm-1": 1232, "symmetry": "B2 (∥ b)", "relative_intensity": 3, "raman_active": true, "kinetic_energy": "B 63%, O 37%", "motion": "stretches B–O"}, {"frequency_cm-1": 1245, "symmetry": "B1 (∥ a)", "relative_intensity": 0, "raman_active": true, "kinetic_energy": "B 63%, O 37%", "motion": "stretches B–O"}, {"frequency_cm-1": 1347, "symmetry": "A1 (∥ c)", "relative_intensity": 10, "raman_active": true, "kinetic_energy": "B 74%, O 26%", "motion": "stretches B–O"}, {"frequency_cm-1": 1353, "symmetry": "A2", "relative_intensity": null, "raman_active": true, "kinetic_energy": "B 74%, O 26%", "motion": "stretches B–O"}, {"frequency_cm-1": 1356, "symmetry": "B2 (∥ b)", "relative_intensity": 0, "raman_active": true, "kinetic_energy": "B 74%, O 26%", "motion": "stretches B–O"}, {"frequency_cm-1": 1361, "symmetry": "B1 (∥ a)", "relative_intensity": 0, "raman_active": true, "kinetic_energy": "B 74%, O 26%", "motion": "stretches B–O"}, {"frequency_cm-1": 1375, "symmetry": "B1 (∥ a)", "relative_intensity": 0, "raman_active": true, "kinetic_energy": "B 71%, O 29%", "motion": "stretches B–O"}, {"frequency_cm-1": 1380, "symmetry": "B2 (∥ b)", "relative_intensity": 0, "raman_active": true, "kinetic_energy": "B 71%, O 29%", "motion": "stretches B–O"}, {"frequency_cm-1": 1382, "symmetry": "A2", "relative_intensity": null, "raman_active": true, "kinetic_energy": "B 71%, O 29%", "motion": "stretches B–O"}, {"frequency_cm-1": 1387, "symmetry": "A1 (∥ c)", "relative_intensity": 6, "raman_active": true, "kinetic_energy": "B 71%, O 29%", "motion": "stretches B–O"}, {"frequency_cm-1": 1428, "symmetry": "A1 (∥ c)", "relative_intensity": 0, "raman_active": true, "kinetic_energy": "B 73%, O 27%", "motion": "stretches B–O"}, {"frequency_cm-1": 1458, "symmetry": "B2 (∥ b)", "relative_intensity": 39, "raman_active": true, "kinetic_energy": "B 71%, O 29%", "motion": "stretches B–O"}, {"frequency_cm-1": 1463, "symmetry": "A2", "relative_intensity": null, "raman_active": true, "kinetic_energy": "B 71%, O 28%", "motion": "stretches B–O"}, {"frequency_cm-1": 1494, "symmetry": "B1 (∥ a)", "relative_intensity": 25, "raman_active": true, "kinetic_energy": "B 71%, O 29%", "motion": "stretches B–O"}]}, "ground_state": {"method": "r²SCAN", "program": "dft", "energy_above_hull_meV_per_atom": 0, "magnetic_order": "none"}, "notes_on_the_results": {"notes": ["The Born charges, as means over directions and each element's atoms, are 1.27 for Rb, 3.21 for Ge, 2.22 for B and −1.59 for O. A line's dipole needn't follow from the mean Born charges, since their principal values run from 0.88 to 3.27 for B and from −3.01 to −0.61 for O."]}, "run_times": {"this_property": ["r²SCAN DFPT Γ-point phonons, permittivity and Born charges with their ground state (48 atoms, 16 k-points, further k-points of its own for the field's response): 6.8 min on 4 vCPUs (Intel Xeon 6975P-C)."]}}